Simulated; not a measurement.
{"property": "core-level binding energies and their shifts (XPS)", "surface": "hydroxylated anatase TiO₂(001), with 4.7 terminal OH per nm²", "species": "SiH2Cl2 (dichlorosilane), adsorbed whole. 1 of its Cl is bonded to 1 Ti of the surface; its Si is bonded to 1 O of the surface; 1 of its H is bonded to 1 Ti of the surface. It accepts 1 hydrogen bond. Within the slab 1 Ti–O bond formed.", "structure_from": "r²SCAN+rVV10 in our DFT code relaxed it, after a search with a learned potential. It's the lowest structure found in which the adsorbate stays whole, and its reactions, which may lead lower, weren't searched for. In that functional it lies at -0.82 eV from the clean slab and the free adsorbate.", "series": ["Core levels after adsorption of the chlorosilanes on hydroxylated anatase TiO₂(001), with 4.7 terminal OH per nm², changing the number of Cl", "Core levels after adsorption of the disubstituted silanes, SiH2X2, on hydroxylated anatase TiO₂(001), with 4.7 terminal OH per nm², changing the group X", "Core levels after adsorption of SiH2Cl2 on hydroxylated crystalline oxides, changing the oxide", "Core levels after adsorption of SiH2Cl2 on anatase TiO₂(001), changing how the surface is ended"], "slab": "The slab was cut from the bulk crystal, with 4 trilayers, of which the lowest 2 are held. Split water has opened every third row of its Ti–O–Ti bridges, at places that were sought with the learned potential PET-MAD and ranked in r²SCAN+rVV10. Its back has the same ending, which is held too. Here its cell has 14 H, 78 O, 36 Ti, Si and 2 Cl in all, on 1.28 nm², which makes 0.78 of the added species per nm². The spacing of the opened rows is this cell's, and the slab leaves out the real clean face's reconstruction. One OH in six gives no hydrogen bond.", "definition": "A binding energy is the energy that takes one electron out of that atom's core shell, with the other electrons relaxed and the nuclei held, as in the main line of an X-ray photoelectron spectrum (XPS). It counts from the clean face's vacuum level, with the substrate's own lines held where they are on the clean face, as spectra are aligned in practice. A measured spectrum counts from the sample's Fermi level, and so lies several eV lower, so it's the distances between the lines here, the substrate's included, that compare with one. A shift is this line less the other, so that a positive one is a higher binding energy. Its initial-state part is the change in the depth of the shell's Kohn–Sham level without a hole, and its final-state part is the rest, which is negative where the hole is better screened. Satellites, multiplets and vibrations are left out.", "method": "Plane-wave PAW DFT in VASP 6.6.1, in r²SCAN, HSE06 and PBEsol, all on that one structure, with a cutoff of 450 eV, real-space projectors, Gaussian smearing of 0.05 eV, a shifted 2×2 mesh, and the Coulomb kernel cut off across the vacuum. The PAW files are H, O, Ti_sv, Si_GW and Cl_GW. Each energy is the difference of two self-consistent total energies, with and without the hole (ΔSCF). The hole is spherical and has no spin, and the rest of the core is frozen. The runs have no spin. The electron leaves the slab. Our own classical correction turns the thin slab, with a hole in every cell, into a thick solid with one hole. It treats the hole as a charge in a layered dielectric (after Komsa and Pasquarello, Phys. Rev. Lett. 110, 095505, 2013), whose permittivity is the slab's own answer to a field in r²SCAN. With a hole the bands' fillings are held, with few or no empty bands, so VASP's warnings of too few bands and of their order are expected. The energy is minimised until a step gains under 3 meV, or for at most 16 steps (twice, if those still gain over 30), in PBEsol from the ground state's orbitals, and then in each other functional from the last one's. That aims at the state which grows out of the ground state, though where the hole pulls an empty level down, electrons can drift into it. HSE06 took one point of that mesh, plus r²SCAN's change from there to the whole mesh. Charges are Bader's, from critic2, and count the hole's own. They're only a rough guide to a shift, since a hole makes its atom's basin swell, and the border between two atoms of one element moves easily. So a species' gain of Bader electrons overstates what the hole draws from the slab, most of all where its atom is bonded to the surface. A bond here is a distance within about 0.4 Å of the sum of two covalent radii.", "scale": "The calculation gives only differences, so each functional is made to match one measured line of each element, which no shift depends on: Si 2p3/2 at 107.1 eV in SiH4 gas (our estimate from the 107.3 eV that Ozaki et al., 2016 give for Si 2p, which we take for the doublet's centre); Cl 2p3/2 at 207.39 eV in HCl gas (as given by Beach, 1985); Ti 2p3/2 at 453.8 eV from the Fermi level in titanium (as given by the X-Ray Data Booklet), with HSE06 made to match r²SCAN on TiCl4 gas instead; O 1s at 539.9 eV in H2O gas (as given by Ozaki et al., 2016). ", "known_errors": "Our lab check was on OH, water and small molecules on oxides, half of them on TiO₂. r²SCAN missed 14 measured shifts between two lines of one element in one sample by 0.30 eV on average, or 11% of their mean size (HSE06 by 0.31 eV and PBEsol by 0.29 eV), and by 1.1 at most, and had the right sign in 14 of the 14 of 0.2 eV or more. It missed 4 distances between lines of unlike elements by 0.34 eV on average, or 0.16% (HSE06 by 0.26 eV and PBEsol by 0.53 eV), and by 0.5 at most. That met our own marks. It had no case like this one, with such a species on this sort of substrate, so these values' errors may be larger. A transition metal's own line in a compound is less sure: r²SCAN missed 6 measured shifts of Ti, Cr, Fe and Co between gases by 0.45 eV on average, or 18% (HSE06 by 0.30 eV). The scale of Ti is set in a metallic crystal, and carries over to other materials less well. On such scales r²SCAN's binding energies of gases were off from measurements by -0.1 to +0.1 eV for Sn, -1.2 to -0.3 eV for Ti, -1.1 to -0.3 eV for Cr, +0.3 to +0.4 eV for Fe and +0.2 to +0.9 eV for Co (at most 0.3%), and no other element was tested. A distance between such a line and another element's has that error too, and shifts between like compounds should be surer. On the molecules by which we chose the PAW files, r²SCAN's shifts differed on average from those of all-electron PySCF, whose whole core relaxes, by 0.18 eV for Si (7%; 6 molecules; 0.11 eV in the final-state part alone), 0.09 eV for Cl (3%; 7 molecules; 0.03 eV in the final-state part alone), 0.09 eV for Ti (3%; 3 molecules; 0.10 eV in the final-state part alone) and 0.03 eV for O (2%; 8 molecules; 0.05 eV in the final-state part alone). In tests on a few insulators and semiconductors, a line moved by 0.03 eV on average and 0.16 at most with the holes twice as far apart, at the same coverage (21 holes, in PBEsol); by 0.03 eV on average and 0.10 at most with a thicker slab (9 holes, in PBEsol); by 0.01 eV on average and 0.08 at most with a finer k-mesh (15 holes, in PBEsol); by 0.03 eV on average and 0.13 at most with a cutoff of 600 eV and exact projectors (9 holes, in r²SCAN). Between our thin slabs of one compound, the distance of the substrate's own lines from each other varies by up to about 0.4 eV (0.7 in SrTiO₃). No shift of a surface species from a free molecule was checked against measurements, and such a one also has the error of the face's vacuum level. The lines are for this coverage, and include the field of the species in the other cells. In three PBEsol tests outside metals, a quarter of the coverage moved a line by 0.14 to 0.37 eV, or 14 to 27% of the species' change to the vacuum level. A line also depends on its structure: bonds 0.02 Å shorter moved one molecule's Hf 4f by 0.22 eV.", "doubts_on_the_structure": ["It counts as whole, but has 1 Si–Cl bond stretched by over 18%, and so has gone part of the way to a reaction."], "not_calculated": "The lines of 1 further sort of atom in or beside the species.", "substrate": {"about": "Its own lines are of a hole on one atom near the clean slab's middle, which is only 5 Å under its outermost atoms, moved by their initial-state shifts to the mean of that element's atoms there.", "binding_energy_eV": {"Ti 2p3/2": {"r²SCAN": 463.5, "HSE06": 463.84, "PBEsol": 463.03}, "O 1s": {"r²SCAN": 535.65, "HSE06": 535.76, "PBEsol": 535.69}}, "standard_deviation_of_those_atoms'_levels_in_r²SCAN_eV": {"Ti": 0.06, "O": 0.12}, "electronic_permittivity_in_the_slab's_middle_in_r²SCAN": 5.7, "change_of_the_vacuum_level_from_the_clean_face's_in_r²SCAN_eV": -0.03}, "lines": [{"line": "Si 2p3/2", "atom": "Si1", "which_is": "Si in SiH2Cl2, bonded to 2 H and 2 Cl, and to O of the surface", "atoms_like_it_with_itself": 1, "bond_lengths_ang": {"H": [1.47, 1.54], "Cl": [2.07, 2.51], "surface O": [1.65]}, "height_over_the_clean_face's_outermost_heavy_atom_ang": 0.7, "binding_energy_eV": {"r²SCAN": 107.64, "HSE06": 107.81, "PBEsol": 107.42}, "shifts": [{"from": "free SiH2Cl2's Si bonded to 2 H and 2 Cl", "eV": {"r²SCAN": -1.2, "HSE06": -1.08, "PBEsol": -1.31}, "initial-state_part_in_r²SCAN_eV": 0.38, "final-state_part_in_r²SCAN_eV": -1.58}], "in_r²SCAN": {"bader_charge_without_and_with_the_hole_e": [2.84, 2.23], "species'_gain_of_bader_electrons_with_the_hole": 0.34, "correction_for_the_hole's_images_already_included_eV": 2.63}}, {"line": "Cl 2p3/2", "atom": "Cl2", "which_is": "Cl in SiH2Cl2, bonded to Si, and to Ti of the surface", "atoms_like_it_with_itself": 1, "bond_lengths_ang": {"Si": [2.51], "surface Ti": [2.43]}, "height_over_the_clean_face's_outermost_heavy_atom_ang": 0.8, "binding_energy_eV": {"r²SCAN": 204.16, "HSE06": 204.23, "PBEsol": 204.15}, "shifts": [{"from": "free SiH2Cl2's Cl bonded to Si", "eV": {"r²SCAN": -2.3, "HSE06": -2.21, "PBEsol": -2.31}, "initial-state_part_in_r²SCAN_eV": -0.3, "final-state_part_in_r²SCAN_eV": -2.0}], "in_r²SCAN": {"bader_charge_without_and_with_the_hole_e": [-0.66, 0.03], "species'_gain_of_bader_electrons_with_the_hole": 0.24, "correction_for_the_hole's_images_already_included_eV": 2.61}}, {"line": "Cl 2p3/2", "atom": "Cl3", "which_is": "Cl in SiH2Cl2, bonded to Si", "atoms_like_it_with_itself": 1, "bond_lengths_ang": {"Si": [2.07]}, "hydrogen_bonds": ["accepted from O, 2.50 Å from the H"], "height_over_the_clean_face's_outermost_heavy_atom_ang": 1.8, "binding_energy_eV": {"r²SCAN": 205.35, "HSE06": 205.42, "PBEsol": 205.29}, "shifts": [{"from": "free SiH2Cl2's Cl bonded to Si", "eV": {"r²SCAN": -1.1, "HSE06": -1.02, "PBEsol": -1.16}, "initial-state_part_in_r²SCAN_eV": 0.32, "final-state_part_in_r²SCAN_eV": -1.42}], "in_r²SCAN": {"bader_charge_without_and_with_the_hole_e": [-0.75, 0.02], "species'_gain_of_bader_electrons_with_the_hole": 0.19, "correction_for_the_hole's_images_already_included_eV": 2.79}}, {"line": "Ti 2p3/2", "atom": "Ti4", "which_is": "surface Ti bonded to 5 O, and to Cl of the species", "atoms_like_it_with_itself": 1, "bond_lengths_ang": {"O": [1.77, 1.92, 1.92, 2.01, 2.11], "species Cl": [2.43]}, "height_over_the_clean_face's_outermost_heavy_atom_ang": -1.6, "binding_energy_eV": {"r²SCAN": 463.43, "HSE06": 463.71, "PBEsol": 462.96}, "shifts": [{"from": "the substrate's own line", "eV": {"r²SCAN": -0.07, "HSE06": -0.13, "PBEsol": -0.07}, "initial-state_part_in_r²SCAN_eV": -0.14, "final-state_part_in_r²SCAN_eV": 0.07}], "in_r²SCAN": {"bader_charge_without_and_with_the_hole_e": [2.29, 2.08], "correction_for_the_hole's_images_already_included_eV": 2.35}}, {"line": "O 1s", "atom": "O5", "which_is": "surface O bonded to 2 Ti, and to Si of the species", "atoms_like_it_with_itself": 1, "bond_lengths_ang": {"Ti": [1.99, 2.11], "species Si": [1.65]}, "height_over_the_clean_face's_outermost_heavy_atom_ang": -0.9, "binding_energy_eV": {"r²SCAN": 536.83, "HSE06": 536.93, "PBEsol": 536.82}, "shifts": [{"from": "the substrate's own line", "eV": {"r²SCAN": 1.18, "HSE06": 1.17, "PBEsol": 1.13}, "initial-state_part_in_r²SCAN_eV": 0.37, "final-state_part_in_r²SCAN_eV": 0.81}], "in_r²SCAN": {"bader_charge_without_and_with_the_hole_e": [-1.43, -0.87], "correction_for_the_hole's_images_already_included_eV": 2.46}}, {"line": "Ti 2p3/2", "atom": "Ti6", "which_is": "surface Ti bonded to 5 O and H", "atoms_like_it_with_itself": 1, "bond_lengths_ang": {"O": [1.86, 1.9, 1.91, 1.92, 1.99], "H": [2.11]}, "height_over_the_clean_face's_outermost_heavy_atom_ang": -1.7, "binding_energy_eV": {"r²SCAN": 463.56, "HSE06": 463.87, "PBEsol": 463.08}, "shifts": [{"from": "the substrate's own line", "eV": {"r²SCAN": 0.06, "HSE06": 0.03, "PBEsol": 0.04}, "initial-state_part_in_r²SCAN_eV": -0.03, "final-state_part_in_r²SCAN_eV": 0.09}], "in_r²SCAN": {"bader_charge_without_and_with_the_hole_e": [2.29, 2.07], "correction_for_the_hole's_images_already_included_eV": 2.33}}, {"line": "Ti 2p3/2", "atom": "Ti7", "which_is": "surface Ti bonded to 6 O", "atoms_like_it_with_itself": 1, "bond_lengths_ang": {"O": [1.8, 1.83, 1.96, 1.99, 2.1, 2.15]}, "height_over_the_clean_face's_outermost_heavy_atom_ang": -1.5, "binding_energy_eV": {"r²SCAN": 463.35, "HSE06": 463.64, "PBEsol": 462.9}, "shifts": [{"from": "the substrate's own line", "eV": {"r²SCAN": -0.15, "HSE06": -0.2, "PBEsol": -0.14}, "initial-state_part_in_r²SCAN_eV": -0.4, "final-state_part_in_r²SCAN_eV": 0.25}], "in_r²SCAN": {"bader_charge_without_and_with_the_hole_e": [2.34, 2.14], "correction_for_the_hole's_images_already_included_eV": 2.35}}], "agreement_of_the_functionals": {"shifts_whose_sign_they_agree_on": 5, "shifts_whose_sign_they_disagree_on": 0, "other_shifts_within_0.1_eV_of_zero_in_one_or_more": 2, "their_mean_span": "0.10 eV, or 11% of the shifts' mean size"}, "clean_face's_top_atoms'_binding_energies_in_r²SCAN_eV": ["O bonded to H and Ti, 0.1 Å deep: 536.17", "O bonded to H and Ti, 0.1 Å deep: 536.97", "Ti bonded to 5 O, 1.7 Å deep: 463.21", "O bonded to 2 Ti, 0.9 Å deep: 535.73", "O bonded to 3 Ti, 1.9 Å deep: 535.79", "O bonded to 3 Ti, 3.5 Å deep: 535.63"], "structure": {"about": "In Å, with z along the outward normal. The atoms with lines are numbered, and the rest of the species and the slab's nearest atoms follow.", "cell_ang": [[11.325, 0.0, 0.0], [0.0, 11.325, 0.0], [0.0, 0.0, 23.0]], "atoms": ["Si1 0.00 0.00 0.00", "Cl2 0.07 2.51 0.12", "Cl3 1.74 -0.10 1.11", "Ti4 0.11 2.34 -2.30", "O5 0.12 0.34 -1.61", "Ti6 0.11 -1.48 -2.41", "Ti7 0.12 5.90 -2.20", "H -1.24 0.16 0.77", "H -0.08 -1.51 -0.30", "O 0.10 4.10 -2.26", "O 0.10 5.99 -0.37", "O 0.12 -1.60 -4.27", "O 0.11 -3.30 -1.85", "O -1.77 -1.33 -2.70", "O -1.75 2.14 -2.74", "O 2.01 -1.35 -2.68", "O 1.97 2.15 -2.72", "O 2.02 6.00 -2.68", "O -1.81 6.03 -2.67", "H 0.04 -3.41 -0.89", "O 0.11 2.16 -4.31", "O 0.11 6.13 -4.29", "H 0.08 5.19 0.17", "H 3.30 -1.74 0.07", "Ti 2.07 -1.56 -4.67", "Ti -1.85 -1.55 -4.66", "Ti 1.96 2.25 -4.69", "Ti -1.74 2.26 -4.70", "Ti 1.98 6.03 -4.64", "Ti -1.76 6.05 -4.65", "O 3.81 -2.10 -0.67", "O -3.68 0.60 -1.60", "O 3.90 0.58 -1.65"]}, "run_times": ["the ground state of a slab in VASP, in PBEsol and then r²SCAN, with its answer to a field (131 atoms): 1,901 s on 16 vCPUs (Intel Xeon).", "the ground state of a slab in VASP, in PBEsol and then r²SCAN and then HSE06 (131 atoms): 3,586 s on 16 vCPUs (Intel Xeon).", "a core hole of a slab in VASP, in PBEsol and then r²SCAN, 7 runs (131 atoms): 679 to 1,171 s each on 16 vCPUs (AMD EPYC).", "a core hole of a slab in VASP, in PBEsol and then r²SCAN and then HSE06, 7 runs (131 atoms): 2,152 to 4,156 s each on 16 vCPUs (AMD EPYC, Intel Xeon)."]}